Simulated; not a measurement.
{"formula": "Pd(SO4)2", "space_group": "C2/m", "property": "refractive index and optical absorption", "method": {"name": "r²SCAN+rVV10 by independent particles, moved to HSE06's gap, without excitons, local fields, phonons or spin–orbit coupling", "program": "dft", "known_error": "In our tests on 54 crystals with direct gaps over 1.2 eV, it missed the refractive index measured below the gap by 3% on average, while Abbe numbers were about a quarter too high, and absorption near the edge was often only half the measured."}, "notes": ["Local fields would lower the index and the absorption most for light polarised perpendicular to its chains.", "If this gap lies between the filled and the empty d levels of Pd, excitations within that shell can absorb light far below it.", "The onsets share the error of HSE06's gap. We have no test on such crystals, and in our tests on nine compounds of Pd, Pt or Ir without moments, none an oxide, fluoride or chloride, HSE06 missed the measured gap by 0.3 eV on average, either way.", "Coordinates of k are in the reciprocal axes of the conventional cell.", "The remaining notes are on the crystal's structure and ground state.", "In our tests on compounds of Rh, Ir, Pd, Pt or Au with oxygen or a halogen, the gap in r²SCAN+rVV10 was typically 30 to 50% narrower than HSE06's, which may itself be too wide."], "caution": "The crystal's structure or ground state is in some doubt; see the notes after the results.", "structure": {"cell": {"a": 9.518, "b": 6.59, "c": 4.55, "beta": 100.8}, "sites": [["Pd", "2a", 0, 0, 0], ["S", "4i", 0.1966, 0, 0.6576], ["O", "4i", 0.1748, 0, 0.321], ["O", "4i", 0.3467, 0, 0.7636], ["O", "8j", 0.115, 0.1754, 0.7654]], "relaxed_in": "r²SCAN+rVV10", "starting_structure": "a calculated one from the Alexandria database"}, "values": {"refractive_index_at_long_wavelengths": 2.13, "electronic_permittivity": 4.52, "refractive_index_at_589_nm": 2.31, "refractive_index_at_589_nm_by_polarisation": {"along b": 1.74, "at 30° from a": 2.43, "at 41° from c": 2.65}, "birefringence_at_long_wavelengths": 0.643, "birefringence_at_589_nm": 0.909, "abbe_number": 6.8, "onset_of_direct_absorption_at_1_per_μm_eV": 3.14, "onset_above_band_gap_eV": 0.32, "onset_of_direct_absorption_at_10_per_μm_eV": 3.21, "direct_absorption_at_589_nm_per_μm": 0, "efficiency_of_an_ideal_solar_cell_0.5_μm_thick_by_direct_absorption_percent": 2.8}, "ground_state": {"method": "r²SCAN+rVV10", "program": "dft", "energy_above_hull_meV_per_atom": 0, "magnetic_order": "none"}, "notes_on_the_results": {"notes": ["Every transition is moved up by 1.27 eV, which makes the least direct gap 3.13 eV, as in HSE06. The band gap in HSE06 is 2.82 eV, and without phonons nothing is absorbed between the two.", "The transition across r²SCAN+rVV10's least direct gap, at the zone-boundary point k = (1, 0, −0.5), is forbidden or nearly so: its Kane energy 2|p|²/m is under 0.01 eV. The first transition at that point whose mean Kane energy is 1 eV or more lies 0.30 eV higher. But absorption is strong just above that gap, so the transition across the least direct gap doesn't describe the edge.", "Some polarisation reaches 1 per μm at 3.13 eV, and at 3.22 eV all of them do, a spread of 0.09 eV. The first polarisation lies at 37° from c and the last at 25° from a, 89° apart.", "Up to 10 eV, the mean ε₂, smoothed, has 5 peaks, of which the lowest in energy and the most prominent are 7.5 at 3.4 eV, 7.9 at 4.3 eV, 1.8 at 6.3 eV and 2.5 at 7.0 eV.", "Sunlight (AM1.5G) offers 2.9 mA/cm² above the band gap of 2.82 eV, of which a film 500 nm thick on a mirror, with no reflection at its front, absorbs 1.2 by direct transitions. With only the radiative loss of a perfect absorber with that gap, a film's efficiency would be 2.8%. With so indirect a gap a real film also absorbs with a phonon's help, as silicon does, and could be far more efficient.", "The remaining notes are on the crystal's structure and ground state.", "The crystal's relaxation moved far from the starting structure.", "Learned potentials relaxed some other structures of this formula and put them higher, and DFT didn't calculate them, so one may still be lower."]}, "run_times": {"this_property": ["HSE06 single point with band energies (11 atoms, 64 k-points, bands at 3 k-points): 15 s on 16 vCPUs (AMD EPYC).", "r²SCAN+rVV10 single point with independent-particle optics, 2 runs (11 atoms, 126 k-points): 17 s (1 k-point for the optics, 21 empty bands) and 4.0 min (37 empty bands) on 4 vCPUs (AMD EPYC).", "Together these used 21 vCPU-minutes."]}}